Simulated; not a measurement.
{"material": "amorphous Hf₄₉Ti₂₉Al₂₂ oxide", "nominal_atomic_percent": {"Al": 7.61, "Hf": 16.96, "O": 65.4, "Ti": 10.03}, "how_its_cells_were_made": "The learned potential PET-MAD-S 1.6 cooled 6 melts of about 100 atoms (starting temperature 4100 to 4500 K) at 90 to 98 K/ps, with its pressure corrected to DFT's, to 45% of their starting temperature, and then to 300 K in a few ps. VASP, in r²SCAN+rVV10 without spin, then relaxed each glass's atoms and volume at 0 K. Springs kept the hot anions from pairing. So fast a quench leaves more disorder than a real glass has, and the composition may really crystallise or unmix.", "cell": "Number 2 of 6. One cell's values scatter about the glass's.", "atoms_in_the_cell": {"Al": 8, "Hf": 17, "O": 66, "Ti": 10}, "structure": {"method": "A learned potential's quench, last relaxed in r²SCAN+rVV10 by our DFT code.", "cubic_cell_side_angstrom": 10.65, "positions_angstrom": {"Al": [[1.91, 1.46, 6.23], [4.05, 3.92, 1.8], [9.49, 3.16, 3.79], [4.97, 2.13, 7.24], [7.4, 8.39, 9.23], [9.77, 1.82, 1.43], [7.53, 0.93, 4.3], [6.69, 2.58, 2.07]], "Hf": [[3.53, 9.42, 5.94], [9.05, 6.86, 6.37], [6.01, 3.59, 9.73], [8.42, 9.25, 1.82], [2.15, 9.39, 8.73], [2.46, 0.96, 0.42], [9.6, 5.62, 1.91], [7.8, 0.78, 9.97], [3.99, 1.08, 3.2], [9.7, 10.02, 6.81], [7.73, 3.34, 6.75], [10.44, 7.48, 9.61], [0.24, 4.25, 6.9], [3.89, 8.44, 2.95], [5.41, 6.84, 5.46], [0.17, 1.99, 9.21], [6.84, 5.78, 3.11]], "O": [[4.4, 10.01, 4.26], [9.37, 3.07, 7.86], [8.82, 8.31, 10.29], [9.05, 2.5, 10.31], [5.55, 7.4, 3.34], [3.54, 7.54, 4.96], [8.46, 5.0, 0.38], [2.15, 4.86, 7.65], [5.94, 4.21, 2.01], [6.06, 1.56, 3.4], [0.25, 6.21, 3.56], [8.36, 2.36, 5.01], [9.63, 6.09, 8.41], [2.82, 7.97, 7.37], [7.42, 6.77, 5.19], [4.38, 4.32, 0.03], [9.89, 8.41, 5.4], [4.36, 5.6, 6.61], [6.5, 2.07, 0.36], [2.38, 2.53, 9.7], [6.84, 9.81, 0.58], [1.76, 9.24, 4.68], [9.33, 0.5, 8.49], [1.21, 0.25, 9.54], [10.44, 9.3, 2.87], [5.87, 7.81, 9.78], [8.09, 8.3, 7.54], [2.63, 5.04, 2.11], [6.67, 2.04, 8.32], [2.37, 1.15, 4.53], [2.03, 7.7, 2.6], [2.44, 10.64, 7.11], [6.81, 10.06, 8.78], [2.44, 5.74, 10.09], [4.5, 10.06, 1.8], [0.68, 1.88, 0.66], [2.13, 0.2, 2.3], [5.41, 8.57, 6.55], [7.33, 4.57, 8.56], [0.27, 4.12, 9.37], [5.53, 5.05, 4.44], [0.62, 6.3, 6.27], [0.01, 3.93, 2.4], [8.93, 4.85, 6.19], [8.47, 4.75, 3.46], [0.2, 8.8, 8.08], [10.38, 1.51, 3.19], [0.22, 0.47, 5.69], [0.25, 6.55, 0.74], [7.85, 10.18, 3.35], [4.0, 7.68, 1.0], [5.0, 0.39, 6.79], [8.38, 2.48, 2.37], [1.02, 2.41, 7.36], [3.45, 2.52, 6.28], [5.84, 3.13, 6.07], [3.74, 10.11, 9.89], [3.83, 2.12, 1.39], [1.64, 8.2, 10.27], [9.12, 0.25, 0.81], [3.86, 3.2, 3.58], [7.78, 0.02, 5.95], [8.24, 7.16, 2.25], [2.56, 5.02, 4.96], [4.52, 3.35, 8.46], [0.3, 3.66, 4.89]], "Ti": [[2.26, 6.81, 0.83], [4.19, 3.96, 5.26], [9.11, 4.39, 9.45], [2.95, 4.15, 9.28], [0.59, 8.08, 3.91], [0.88, 0.26, 3.74], [2.51, 6.29, 6.5], [5.04, 9.1, 0.18], [1.36, 4.72, 3.53], [6.45, 9.99, 7.0]]}}, "density": {"method": "The volume that VASP's r²SCAN+rVV10 gave after the learned potential's quench.", "known_error": "It was 4% from the measured density (root mean square) in 45 oxide glasses and dense films.", "g_per_cm3": 6.58}, "thermal_conductivity": {"method": "Calculated by the harmonic theory of Allen and Feldman, in r²SCAN+rVV10 without spin, by our plane-wave PAW DFT code. That relaxed the cell's atoms again at its volume, to 0.003 eV/Å, and found its force constants by perturbation theory, at 500 eV and Γ. They were interpolated to 4×4×4 wavevectors, with the long-ranged forces of the Born charges. A mode's diffusivity sums its couplings to the others by the heat flux, and we gave that sum's delta function a Gaussian's standard deviation of 1.2 meV, which is four spacings of the lower half of the modes. The modes have Bose–Einstein statistics, and the structure is frozen at every temperature. Anharmonicity, the long free paths of sound waves, any electrons' heat and a film's interfaces are left out.", "known_error": "It usually reads low, and it failed its check on films. For about 55 bulk oxide glasses at room temperature, it gave a median 0.8 of the measured value, and 0.65 to 1.1 for eight in ten. About a quarter of those were measured as diffusivities, which we multiplied by our own heat capacities. For 19 oxide and nitride films the median was 0.8 too, but that range was 0.5 to 1.6, and it predicted the changes between one laboratory's films no better than assuming none. In–Zn and In–Ga–Zn oxides read 0.45 to 0.75, and no oxide of Hf or Zr could be checked. Other temperatures are nearly unchecked, and the cold values can be much lower still, as Si₃N₄'s was at 100 K.", "at_300_k_w_per_m_k": 0.902, "along_x_y_and_z_at_300_k_w_per_m_k": [0.895, 0.895, 0.916], "by_temperature_w_per_m_k": {"100 K": 0.388, "150 K": 0.575, "200 K": 0.718, "250 K": 0.825, "300 K": 0.902, "400 K": 1.0, "500 K": 1.06, "600 K": 1.09}}, "dielectric_response": {"method": "Perturbation theory in r²SCAN+rVV10 by our DFT code, on a shifted 2×2×2 mesh, with the ions' part from the harmonic modes at Γ. One soft mode can dominate that part in a cell.", "known_error": "These weren't themselves checked against measurements. In 356 oxide cells both constants were a median 2% above those of a method in VASP, whose static constant erred by about 25% against measured oxides. That one was 1.6 to 1.8 times too high for five of nine films with much La or Zr, and only 0.4 to 0.6 of the four highest measured constants, those of Nb₂O₅, SrTa₂O₆, LaLuO₃ and a bismuth borate.", "electronic_dielectric_constant": 4.33, "static_dielectric_constant": 20.3, "mean_born_charges_e": {"Al": 3.22, "Hf": 4.99, "O": -2.42, "Ti": 4.91}}, "run_times": ["r²SCAN+rVV10 relaxation, perturbation theory with a field and Allen–Feldman sums in our DFT code (101 atoms): 672 s on 16 vCPUs (AMD EPYC)."]}